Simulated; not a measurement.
{"formula": "Ni4FeS4", "space_group": "I-42m", "property": "surface energy and work function", "of": {"face": "(1 0 1)", "termination": "half a plane of Ni, with S at 0.57 Å, Ni at 1.14 Å, S at 1.72 Å and NiFe at 2.29 Å beneath it as cut"}, "method": {"name": "r²SCAN on a slab", "program": "dft", "known_error": "In our r²SCAN tests on four faces of Fe and Ni, work functions were 0.25 to 1.0 eV too low, and Fe's mean surface energy matched measurement; other magnets' are untested."}, "notes": ["The slab was started in the crystal's magnetic order, and no other was tried at the face.", "The surface stress is rough: in our test on one face of a metal, it went from 0.8 to 1.9 N/m with the mesh and the thickness.", "The moments are sizes, for each element's outermost atoms, however deep those lie. Each is within a sphere whose radius is about 0.4 of its atom's shortest bond, so a change in that bond at the face changes the value by that alone.", "The cut leaves half of one plane on each side, and a face that ends in a whole plane can have very different values.", "The cut breaks 13.6 Ni–S (2.20 to 2.23 Å) and 3.4 Ni–Fe (2.57 Å) bonds per nm², for the two new faces together.", "The slab is bare and stoichiometric. A learned potential (PET-OMat) chose its cut and starting positions, from which r²SCAN relaxed it. A reconstruction may have been missed, and no other thickness was tried.", "The remaining notes are on the crystal's structure and ground state.", "r²SCAN can give a metal moments that are too large, or that the real one lacks, and can choose the wrong order."], "caution": "Some of these results are doubtful; see the notes after them.", "values": {"surface_energy_J_per_m2": 0.64, "work_function_eV": 5.28, "tensile_surface_stress_averaged_over_directions_N_per_m": -1.4, "outer_atoms_move_out_from_slab_middle_A": {"Ni": -2.0}, "moment_within_spheres_of_topmost_atoms_μB": {"Ni": 0.45, "Fe": 2.57}, "their_moment_within_spheres_in_the_crystal_μB": {"Ni": 0.5, "Fe": 2.54}}, "structure": {"cell": {"a": 5.131, "c": 10.215}, "sites": [["Ni", "4c", 0, 0.5, 0], ["Ni", "4e", 0, 0, 0.2513], ["Fe", "2a", 0, 0, 0], ["S", "8i", 0.2495, 0.2495, 0.3738]], "relaxed_in": "r²SCAN", "starting_structure": "a calculated one from the Open Quantum Materials Database", "slab": {"atoms": 54, "thickness_A": 13.8, "surface_cell": {"a": 5.13, "b": 11.43, "gamma": 90.0}}}, "ground_state": {"method": "r²SCAN", "program": "dft", "energy_above_hull_meV_per_atom": 56, "magnetic_order": "ferrimagnetic"}, "notes_on_the_results": {"notes": ["Relaxing forms new Ni–S bonds of 2.15 Å in place of severed ones.", "It moves Ni atoms by up to 2.8 Å, so the values are of a face that has rearranged, and may no longer end as it was cut.", "Another cut of this face gives 0.68 J/m², as the mean of its two sides."]}, "run_times": {"this_property": ["The learned potential PET-OMat, first guess at the structure, which DFT may not use (9 atoms): 14 s on 4 vCPUs (AMD EPYC).", "The learned potential PET-OMat, screening and relaxations of candidate slabs, 3 runs (at most 96 atoms): from 40 s (1 face) to 5.7 min (12 faces) on 16 vCPUs, summing to 8.0 min.", "r²SCAN relaxation in a fixed cell, 4 runs (spin-polarised, cell with vacuum): from 3.2 min (36 atoms, 32 k-points, 6 steps) to 14 min (54 atoms, 32 k-points, 7 steps) on 16 vCPUs (Intel Xeon), summing to 32 min.", "r²SCAN single point, 8 runs (spin-polarised): from 85 s (36 atoms, 72 k-points, cell with vacuum) to 5.6 min (54 atoms, 55 k-points, cell with vacuum) on 16 vCPUs, summing to 24 min.", "Together these used 17 vCPU-hours.", "These runs were for 4 cuts of its faces together."]}}